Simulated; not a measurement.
{"formula": "BaTi2O5", "space_group": "Pnma", "property": "phonon spectrum", "method": {"name": "harmonic phonons by finite displacements in r²SCAN", "program": "The DFT code for the forces and phonopy 4.13 for the interpolation, with our own scripts for the force constants and sums", "known_error": "In our tests of r²SCAN on insulators without moments, the highest optical frequency at Γ, without any longitudinal shift, was typically 1.3% from the measured one (91 crystals) and the entropy at 298 K 1.2% (62), with nine in ten within about 6 and 4%, but one soft polar mode was 30% too low."}, "notes": ["The force constants are from frozen waves at 9 distinct wavevectors, on a superlattice that is at least 15 Å across.", "The LO–TO splitting is from Born charges and ε∞ found by perturbation theory with r²SCAN.", "The optical frequencies at Γ are without the shift of the longitudinal modes.", "The sums over the modes are given whether or not the crystal survives to each temperature, and leave out anharmonicity and thermal expansion.", "An instability between the calculated wavevectors could be missed, as could a weak one to a uniform strain.", "The Debye temperature is that of a Debye spectrum with the same mean frequency, and can lie far from the usual one, which rests on the sound waves.", "The dispersion's lines are in the reciprocal axes of the conventional cell, and run from Γ up to the wave that doubles the primitive cell. A point with * is interpolated, which is least sure for the lowest branches, and can make a real mode imaginary. At ζ = 0 the longitudinal modes have their shift for that direction. Only the lowest and the highest modes are listed, and … stands for the rest.", "Wavevectors q are in the reciprocal axes of the conventional cell.", "The remaining notes are on the crystal's structure and ground state.", "In a wide-gap oxide of Ti, V, Nb, Ta, Mo or W, the gap in r²SCAN is typically 0 to 15% below the measured edge of absorption, by our tests."], "values": {"has_imaginary_modes": false, "highest_frequency_cm-1": 912, "optical_frequencies_at_gamma_cm-1": [68, 69, 76, 78, 90, 91, 92, 95, 107, 108, 112, 113, 115, 117, 129, 137, 139, 139, 140, 155, 166, 169, 175, 193, 195, 195, 196, 199, 203, 228, 233, 235, 253, 256, 261, 262, 265, 269, 276, 283, 285, 288, 288, 292, 292, 292, 295, 297, 302, 302, 305, 308, 311, 343, 351, 355, 387, 393, 395, 397, 406, 409, 410, 422, 429, 443, 457, 463, 474, 484, 488, 510, 513, 515, 520, 567, 571, 571, 575, 602, 646, 656, 677, 686, 718, 739, 747, 800, 823, 827, 886, 887, 905], "highest_longitudinal_frequency_at_gamma_cm-1": 912, "frequencies_at_zone_boundary_cm-1": {"q = (0, 0, 1/2)": [49, 49, 58, 58, 71, 71, 78, 78, 85, 85, 93, 93, 116, 116, 125, 125, 129, 129, 134, 134, 151, 151, 157, 157, 163, 163, 191, 191, 193, 193, 195, 195, 224, 224, 256, 256, 262, 262, 262, 262, 274, 274, 280, 280, 282, 282, 289, 289, 298, 298, 300, 300, 304, 304, 304, 304, 358, 358, 377, 377, 393, 393, 408, 408, 410, 410, 419, 419, 460, 460, 474, 474, 510, 510, 517, 517, 551, 551, 569, 569, 573, 573, 634, 634, 674, 674, 717, 717, 760, 760, 824, 824, 849, 849, 907, 907], "q = (1/2, 0, 0)": [50, 50, 59, 59, 71, 71, 73, 73, 91, 91, 93, 93, 112, 112, 120, 120, 131, 131, 133, 133, 145, 145, 157, 157, 176, 176, 192, 192, 196, 196, 209, 209, 224, 224, 247, 247, 263, 263, 271, 271, 273, 273, 277, 277, 278, 278, 295, 295, 301, 301, 303, 303, 304, 304, 305, 305, 354, 354, 370, 370, 391, 391, 400, 400, 409, 409, 427, 427, 447, 447, 479, 479, 486, 486, 511, 511, 521, 521, 568, 568, 574, 574, 618, 618, 673, 673, 697, 697, 794, 794, 822, 822, 876, 876, 909, 909], "q = (1/2, 0, 1/2)": [51, 51, 56, 56, 75, 75, 79, 79, 91, 91, 95, 95, 111, 111, 122, 122, 132, 132, 133, 133, 152, 152, 153, 153, 172, 172, 185, 185, 192, 192, 196, 196, 226, 226, 251, 251, 268, 268, 268, 268, 270, 270, 281, 281, 283, 283, 285, 285, 301, 301, 302, 302, 304, 304, 305, 305, 360, 360, 382, 382, 383, 383, 399, 399, 409, 409, 419, 419, 467, 467, 468, 468, 509, 509, 517, 517, 566, 566, 569, 569, 573, 573, 575, 575, 685, 685, 687, 687, 808, 808, 820, 820, 855, 855, 909, 909], "q = (0, 1/2, 0)": [64, 64, 68, 68, 83, 83, 85, 85, 118, 118, 132, 132, 144, 144, 163, 163, 169, 169, 171, 171, 175, 175, 184, 184, 185, 185, 202, 202, 219, 219, 241, 241, 244, 244, 264, 264, 270, 270, 273, 273, 279, 279, 289, 289, 330, 330, 332, 332, 340, 340, 347, 347, 360, 360, 361, 361, 376, 376, 382, 382, 390, 390, 403, 403, 431, 431, 439, 439, 486, 486, 489, 489, 517, 517, 530, 530, 565, 565, 573, 573, 655, 655, 668, 668, 694, 694, 706, 706, 770, 770, 792, 792, 842, 842, 846, 846], "q = (1/2, 1/2, 1/2)": [65, 65, 65, 65, 83, 83, 83, 83, 125, 125, 125, 125, 152, 152, 152, 152, 167, 167, 167, 167, 171, 171, 171, 171, 205, 205, 205, 205, 236, 236, 236, 236, 254, 254, 254, 254, 270, 270, 270, 270, 294, 294, 294, 294, 318, 318, 318, 318, 339, 339, 339, 339, 362, 362, 362, 362, 378, 378, 378, 378, 396, 396, 396, 396, 434, 434, 434, 434, 488, 488, 488, 488, 528, 528, 528, 528, 567, 567, 567, 567, 660, 660, 660, 660, 700, 700, 700, 700, 784, 784, 784, 784, 844, 844, 844, 844], "q = (1/2, 1/2, 0)": [65, 65, 65, 65, 84, 84, 84, 84, 125, 125, 125, 125, 150, 150, 150, 150, 167, 167, 167, 167, 175, 175, 175, 175, 208, 208, 208, 208, 233, 233, 233, 233, 253, 253, 253, 253, 265, 265, 265, 265, 284, 284, 284, 284, 326, 326, 326, 326, 342, 342, 342, 342, 372, 372, 372, 372, 379, 379, 379, 379, 391, 391, 391, 391, 435, 435, 435, 435, 487, 487, 487, 487, 524, 524, 524, 524, 569, 569, 569, 569, 660, 660, 660, 660, 700, 700, 700, 700, 784, 784, 784, 784, 844, 844, 844, 844], "q = (0, 1/2, 1/2)": [65, 65, 69, 69, 82, 82, 84, 84, 116, 116, 131, 131, 152, 152, 157, 157, 160, 160, 170, 170, 175, 175, 184, 184, 191, 191, 196, 196, 221, 221, 241, 241, 248, 248, 265, 265, 273, 273, 280, 280, 292, 292, 301, 301, 319, 319, 320, 320, 334, 334, 345, 345, 356, 356, 362, 362, 373, 373, 375, 375, 393, 393, 409, 409, 429, 429, 438, 438, 484, 484, 492, 492, 520, 520, 534, 534, 566, 566, 569, 569, 654, 654, 669, 669, 694, 694, 706, 706, 770, 770, 792, 792, 842, 842, 846, 846]}, "dispersion_cm-1": {"(ζ, 0, 0)": {"ζ = 0": [0, 0, 0, 68, 69, 76, 79, 90, 91, 92, 95, 107, 108, 112, 115, 117, 129, "…", 827, 870, 886, 905, 911], "ζ = 1/4*": [27, 31, 38, 66, 70, 76, 80, 81, 87, 91, 95, 104, 110, 113, 115, "…", 826, 872, 883, 907, 910], "ζ = 1/2": [50, 50, 59, 59, 71, 71, 73, 73, 91, 91, 93, 93, 112, 112, 120, 120, 131, 131, 133, 133, 145, 145, 157, 157, 176, 176, 192, 192, 197, 197, "…", 697, 697, 794, 794, 822, 822, 876, 876, 909, 909]}, "(0, ζ, 0)": {"ζ = 0": [0, 0, 0, 68, 69, 76, 78, 90, 91, 92, 95, 107, 108, 112, 113, 115, 117, "…", 823, 827, 886, 887, 905], "ζ = 1/4*": [66, 67, 74, 74, 76, 78, 83, 85, 93, 108, 109, 110, 122, 124, 128, "…", 820, 829, 859, 874, 879], "ζ = 1/2": [64, 64, 68, 68, 83, 83, 85, 85, 118, 118, 132, 132, 144, 144, 163, 163, 169, 169, 171, 171, 175, 175, 184, 184, 185, 185, 202, 202, 219, 219, "…", 706, 706, 770, 770, 792, 792, 842, 842, 846, 846]}, "(0, 0, ζ)": {"ζ = 0": [0, 0, 0, 68, 69, 76, 78, 90, 91, 92, 95, 108, 112, 113, 115, 117, 118, "…", 823, 827, 886, 887, 912], "ζ = 1/4*": [25, 31, 45, 66, 70, 74, 76, 80, 87, 91, 95, 104, 113, 115, 120, "…", 826, 830, 869, 899, 911], "ζ = 1/2": [49, 49, 58, 58, 71, 71, 78, 78, 85, 85, 93, 93, 116, 116, 125, 125, 129, 129, 134, 134, 151, 151, 157, 157, 163, 163, 191, 191, 193, 193, "…", 717, 717, 760, 760, 824, 824, 849, 849, 907, 907]}}, "density_of_states": {"bin_width_cm-1": 50, "percent_of_modes": [0, 10, 8, 10, 8, 12, 8, 8, 6, 5, 5, 4, 2, 4, 2, 3, 3, 2, 0]}, "mean_frequency_cm-1": 359, "mean_frequency_by_element_cm-1": {"Ba": 100, "Ti": 339, "O": 418}, "debye_temperature_of_the_mean_frequency_K": 688, "widest_gap_cm-1": 21, "branch_groups": [{"branches": 88, "range_cm-1": [0, 718], "kinetic_energy_percent": {"O": 61, "Ti": 26, "Ba": 14}}, {"branches": 8, "range_cm-1": [739, 912], "kinetic_energy_percent": {"O": 82, "Ti": 18}}], "zero_point_energy_meV_per_atom": 66.7, "vibrational_free_energy_meV_per_atom": {"50 K": 66, "100 K": 65, "200 K": 55, "298 K": 38, "600 K": -50, "1000 K": -223}, "vibrational_entropy_J_per_K_mol_atoms": {"50 K": 1.5, "100 K": 5.2, "200 K": 13.3, "298 K": 20.1, "600 K": 35.1, "1000 K": 47.2}, "isochoric_heat_capacity_J_per_K_mol_atoms": {"50 K": 3.1, "100 K": 8.1, "200 K": 15.3, "298 K": 19.0, "600 K": 23.0, "1000 K": 24.2}, "isochoric_specific_heat_at_298_K_J_per_g_K": 0.487, "mean_on_site_force_constant_N_per_m": {"Ba": 101, "Ti": 435, "O": 206}, "rms_displacement_along_one_axis_at_298_K_Å": {"Ba": 0.088, "Ti": 0.067, "O": 0.088}, "rms_displacement_along_one_axis_at_0_K_Å": {"Ba": 0.038, "Ti": 0.039, "O": 0.058}, "rms_displacement_by_axis_at_298_K_Å": {"Ba": {"a": 0.099, "b": 0.072, "c": 0.092}, "Ti": {"a": 0.072, "b": 0.065, "c": 0.063}, "O": {"a": 0.095, "b": 0.085, "c": 0.086}}}, "measured": ["Measured on BaTi2O5 (C2): highest zone-centre phonon 881.5 cm⁻¹ (confocal Raman)."], "structure": {"cell": {"a": 10.304, "b": 3.919, "c": 10.913}, "sites": [["Ba", "4c", 0.05, 0.25, 0.177], ["Ti", "4c", 0.1468, 0.25, 0.5923], ["Ti", "4c", 0.2662, 0.25, 0.8974], ["O", "4c", 0.0996, 0.25, 0.9246], ["O", "4c", 0.1992, 0.25, 0.417], ["O", "4c", 0.2654, 0.25, 0.7201], ["O", "4c", 0.3258, 0.25, 0.0694], ["O", "4c", 0.4893, 0.25, 0.8508]], "relaxed_in": "r²SCAN", "starting_structure": "a calculated one from the Materials Project"}, "ground_state": {"method": "r²SCAN", "program": "dft", "energy_above_hull_meV_per_atom": 1, "magnetic_order": "none"}, "notes_on_the_results": {"notes": ["The zone's boundary is listed only where a wave doubles the cell. The softest mode there has 57% of its kinetic energy on Ba, 24% on Ti and 19% on O, and moves the atoms mostly along a. Ba moves furthest."]}, "run_times": {"this_property": ["r²SCAN single point (32 atoms, 48 k-points): 46 s on 4 vCPUs (AMD EPYC).", "r²SCAN single point, 128 runs: from 20 s (32 atoms, 48 k-points) to 71 s (64 atoms, 24 k-points) on 16 vCPUs (AMD EPYC), summing to 89 min.", "r²SCAN single point, 48 runs (128 atoms, 12 k-points): 55 s to 5.5 min each on 16 vCPUs, summing to 2.2 h.", "r²SCAN DFPT permittivity and Born charges with their ground state (32 atoms, 24 k-points, further k-points of its own for the field's response): 19 s on 16 vCPUs (AMD EPYC).", "phonopy, phonon spectrum and thermal properties from given force constants (32 atoms): 6 s on 4 vCPUs (AMD EPYC).", "phonopy, phonon density of states from given force constants (32 atoms): 3 s on 4 vCPUs (AMD EPYC).", "phonopy, phonon dispersion from given force constants (32 atoms): 2 s on 4 vCPUs (AMD EPYC).", "Together these used 59 vCPU-hours."]}}